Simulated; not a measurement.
{"formula": "Al(SO4)(OH)", "space_group": "C2/c", "property": "large polarons", "method": {"name": "r²SCAN, by Fröhlich's model and Feynman's solution of it, from the band masses, the Born charges and the vibrations at Γ", "program": "dft", "known_error": "In our tests on six simple semiconductors and halides, the electrons' coupling lay within 20% of the value that follows from measurements in five (listed by Devreese, arXiv:cond-mat/0004497) and was half of it in CuCl (whose measured phonon we took from memory), and holes, edges of d or f bands and compounds of Pb, Bi or Po weren't tested."}, "notes": ["Masses are in electron masses, at the polar phonons' energy from each band edge, and α is the Fröhlich coupling. The model leaves out short-range forces, which can trap a carrier whatever its α.", "Here k is in the reciprocal vectors of the cell that is given.", "The remaining notes are on the crystal's structure and ground state.", "The gap in r²SCAN is typically 20 to 30% too narrow, by our tests."], "values": {"electron_frohlich_coupling": 2.14, "electron_polaron_binding_meV": 191, "electron_polaron_mass_m_e": 0.75, "hole_frohlich_coupling": 5.26, "hole_polaron_binding_meV": 500, "hole_polaron_mass_m_e": null, "mean_longitudinal_polar_phonon_meV": 87}, "structure": {"cell": {"a": 7.116, "b": 7.056, "c": 7.016, "beta": 119.27}, "sites": [["Al", "4a", 0, 0, 0], ["H", "4e", 0, 0.2222, 0.25], ["S", "4e", 0, 0.6234, 0.25], ["O", "4e", 0, 0.0853, 0.25], ["O", "8f", 0.0021, 0.2562, 0.5791], ["O", "8f", 0.1881, 0.502, 0.8457]], "relaxed_in": "r²SCAN", "starting_structure": "a calculated one from the Materials Project"}, "ground_state": {"method": "r²SCAN", "program": "dft", "energy_above_hull_meV_per_atom": 0, "magnetic_order": "none"}, "notes_on_the_results": {"notes": ["ε∞ is 2.59 and ε₀ is 6.73, and 1/ε∞ − 1/ε₀, as a mean over directions, is 0.234. The longitudinal polar modes that screen most lie between 51 and 160 meV. One mean stands for them only roughly.", "Electrons, at Γ: the conductivity mass is 0.50, and α uses ⟨√m⟩² = 0.50. Summed over the polar modes, α is 2.14, and with a mean phonon of 87 meV the length √(ħ/2mω) is 9.4 Å. The polaron is bound by 191 meV, and its mass is 0.75.", "Holes, at the zone-boundary point k = (0.5, 0.5, 0): the conductivity mass is 2.6, and α uses ⟨√m⟩² = 3.2. Summed over the polar modes, α is 5.26, and with a mean phonon of 88 meV the length √(ħ/2mω) is 3.7 Å. The polaron is bound by 500 meV, and its mass is 33. With the band's anisotropy, the coupling is taken to add to the polaron's mass as α = 6.83 would in a round band. By direction and band, the masses run from about 1.4 to 13 or more, so one mass stands for them only roughly. The polaron's mass counts as no value, since at so strong a coupling it rises steeply with any error in α, and the carrier may trap itself. Another valley at Γ, 0.14 eV further from the gap, is left out."]}, "run_times": {"this_property": ["r²SCAN DFPT Γ-point phonons, permittivity and Born charges with their ground state (16 atoms, 64 k-points, further k-points of its own for the field's response): 21 s on 16 vCPUs (AMD EPYC).", "r²SCAN single point with band energies, 2 runs (16 atoms, 64 k-points): 6 s (bands at 105 k-points) and 7 s (bands at 189 k-points) on 16 vCPUs (AMD EPYC).", "r²SCAN single point with band energies, 2 runs (16 atoms, 64 k-points, bands at 5 k-points): 7 to 8 s each on 4 vCPUs (AMD EPYC).", "Together these used 10 vCPU-minutes."]}}